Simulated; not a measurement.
{"formula": "CoNi", "space_group": "I4_1/amd", "property": "electric field gradients and quadrupole couplings", "method": {"name": "r²SCAN", "program": "our DFT code", "known_error": "In our tests on 74 crystals, none a known magnet or with a U, 83 quadrupole couplings lay typically 10% from the measured ones, but small ones can be far off, and in four salts with nearly degenerate d orbitals Fe's Mössbauer splittings were mostly 1.6 to 3 times too large."}, "notes": ["The gradients are for atoms at rest. Vzz is the tensor's principal value of largest size. A coupling is the size of eQVzz/h, for the isotope's tabulated quadrupole moment Q (Stone, IAEA, INDC(NDS)-0833, 2021).", "The gradient at Ni is less sure than the known error says. In our repeats of gradients over 0.3 × 10²¹ V/m² that passed our other checks, our DFT code's and VASP's sizes differed by over a quarter at 17 of 48 sites of Ni and 12 of 44 of Ir, against 4% of all others.", "The gradients are those of the magnetic state, whose order, uneven filling of the orbitals or slight distortion can give a site a gradient or an asymmetry that the structure's symmetry forbids. Where it makes a site's atoms differ, the largest is given. An NQR line leaves out the hyperfine field of that order, which would split it.", "The remaining notes are on the crystal's structure and ground state.", "r²SCAN puts the magnetic metals Cr, Fe and Co too low in energy beside many of their compounds, so one that has been made can seem unstable, most of all where that element is among its competing phases.", "r²SCAN can give a metal moments that are too large, or that the real one lacks, and can choose the wrong order."], "caution": "Some of these results are doubtful; see the notes after them.", "structure": {"origin_choice": 2, "cell": {"a": 3.559, "c": 6.71}, "sites": [["Co", "4a", 0, 0.75, 0.125], ["Ni", "4b", 0, 0.25, 0.375]], "relaxed_in": "r²SCAN", "starting_structure": "a calculated one from the Alexandria database"}, "values": {"sites": {"Co": {"Vzz_1e21_V_per_m2": 1.71, "asymmetry": 0.0, "Vzz_axis": "along c", "isotope": "59Co", "quadrupole_coupling_size_MHz": 17.3, "highest_NQR_line_MHz": 3.72}, "Ni": {"Vzz_1e21_V_per_m2": 0.45, "asymmetry": 0.0, "isotope": "61Ni", "quadrupole_coupling_size_MHz": 1.77, "highest_NQR_line_MHz": 0.884}}}, "ground_state": {"method": "r²SCAN", "program": "our DFT code", "energy_above_hull_meV_per_atom": 17, "magnetic_order": "ferromagnetic"}, "notes_on_the_results": {"notes": ["By Löwdin's projections, Co's d orbitals hold 7.73 electrons, and dxy + dx²−y² − (dxz + dyz)/2 − dz² is +0.06, with z along the axis of Vzz. These counts move charge from anions to cations, so they compare only between sites with like neighbours, and to about 0.03 electron. A positive imbalance makes Vzz more positive, but uneven p orbitals, which aren't counted, often outweigh it.", "At Ni, a coarser mesh of k-points may change the gradient by up to a quarter, or by 0.04 × 10²¹ V/m² where it is small.", "The remaining notes are on the crystal's structure and ground state.", "The crystal lies 17 meV per atom above another structure of this formula, one from our own calculations in space group Pmma."]}, "run_times": {"this_property": ["Our DFT code, r²SCAN single point with electric field gradients, 2 runs (4 atoms, spin-polarised): 38 s (9,216 k-points) and 2.5 min (25,725 k-points) on 16 vCPUs (Intel Xeon).", "Our DFT code, r²SCAN single point (4 atoms, 5,488 k-points, spin-polarised): 2.6 min on 4 vCPUs (Intel Xeon).", "Together these used 60 vCPU-minutes."]}}